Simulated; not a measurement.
{"formula": "MgThN2", "space_group": "Pnma", "property": "band gap under pressure", "method": {"name": "r²SCAN, from cells of slightly less and more volume with the shape and atoms relaxed, at 0 K", "program": "dft", "known_error": "In our tests of r²SCAN on nine mostly stiff crystals without moments, the gap's dE/d ln V was on average 1.0 eV from the measured one and its dE/dP 7 meV per GPa, though a soft crystal's error per GPa can be many times that."}, "notes": ["The slopes leave out spin–orbit coupling, which can change them."], "caution": "Some of these results are doubtful; see the notes after them.", "values": {"gap_slope_with_pressure_meV_per_GPa": null, "gap_slope_with_log_volume_eV": null, "least_direct_gap_slope_with_log_volume_eV": null, "hydrostatic_bulk_modulus_GPa": 156}, "structure": {"cell": {"a": 5.778, "b": 3.419, "c": 11.246}, "sites": [["Mg", "4c", 0.102, 0.25, 0.1012], ["Th", "4c", 0.398, 0.25, 0.8562], ["N", "4c", 0.2471, 0.25, 0.511], ["N", "4c", 0.3665, 0.25, 0.2497]], "relaxed_in": "r²SCAN", "starting_structure": "a guess, made by putting other elements into another crystal's structure, and relaxing or resizing it with learned potentials"}, "ground_state": {"method": "r²SCAN", "program": "dft", "energy_above_hull_meV_per_atom": 0, "band_gap_eV": 0.76, "band_gap_with_spin_orbit_eV": 0.73, "magnetic_order": "none"}, "notes_on_the_results": {"notes": ["With 2% less and more volume (steps of 0.02 in ln V), and the shape and atoms relaxed, the pressure changes by +3.29 and −2.95 GPa, which is a bulk modulus of 156 GPa. Each 1% of volume changes a by 0.41%, b by 0.30% and c by 0.29%.", "The r²SCAN gap changes by −26 meV when squeezed and by +54 meV when stretched. Those make no single slope. The squeezed side alone gives a dE/d ln V of 1.32 eV and the stretched side 2.71, and neither counts as a result.", "The least direct gap changes by +19 meV when squeezed and by +7 meV when stretched. Those make no single slope. The squeezed side alone gives a dE/d ln V of −0.97 eV and the stretched side 0.36, and neither counts as a result.", "The remaining notes are on the crystal's structure and ground state.", "At its size, the gap in r²SCAN is typically 20 to 40% too narrow, by our tests, and can be under half the real one."]}, "run_times": {"this_property": ["r²SCAN relaxation in a fixed cell, 6 runs (16 atoms, 180 k-points): from 10 s (1 step) to 40 s (5 steps) on 16 vCPUs (Intel Xeon), summing to 2.2 min.", "r²SCAN single point with band energies, 3 runs (16 atoms, 96 k-points, bands at 38 k-points): 11 s each on 4 vCPUs (AMD EPYC), summing to 33 s.", "Together these used 37 vCPU-minutes."]}}